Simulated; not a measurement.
{"formula": "Ag3AuSe2", "space_group": "I4_132", "property": "point defect", "of": {"defect": "interstitial Se"}, "method": {"name": "DD-RSH-CAM supercell at one k-point, with the atoms held where r²SCAN left them after a search in PBEsol, and corrected for its size", "program": "VASP 6.6.1, with our DFT code for the band gap and the permittivities, and pydefect 0.10.1 for the correction"}, "notes": ["Charges from 0 to −2 were calculated, in a supercell of 48 atoms whose images lie 10.0 Å apart. There, at one mean-value k-point, away from Γ, VASP relaxed eight defect structures with PBEsol, and then, with r²SCAN, the best at each charge that the defect held. A relaxation stops, often at its first step in the second functional, once it is predicted to gain under 4 meV more in the first or 8 meV in the second, and that gain is counted. One that runs out of steps may have up to 50 meV left. The size correction (after Kumagai and Oba) uses a static permittivity of 21, from our DFT code's perturbation theory with r²SCAN. That functional gives this crystal a direct gap of only 0.43 eV, so the permittivity is a rough one, from a coarse k-mesh that avoids the points of high symmetry.", "Only its likeliest places were calculated, so a lower one may have been missed. Only the nearest neighbours are listed, so longer bonds may be left out.", "The remaining notes are on the crystal's structure and ground state.", "r²SCAN puts Cu's and Ag's filled d levels too high, so such a compound's gap is typically 0.6 to 1.1 eV too narrow, and can close."], "caution": "Some of these results are doubtful; see the notes after them.", "structure": {"cell": {"a": 10.036}, "sites": [["Ag", "24f", 0.3708, 0, 0.25], ["Au", "8a", 0.125, 0.125, 0.125], ["Se", "16e", 0.2675, 0.2675, 0.2675]], "relaxed_in": "r²SCAN", "starting_structure": "a measured one from the Crystallography Open Database"}, "values": {"host_band_gap_eV": 0.94, "stable_charges": [0], "further_charges_may_be_stable": true, "transition_levels": []}, "ground_state": {"method": "r²SCAN", "program": "our DFT code", "energy_above_hull_meV_per_atom": 0, "magnetic_order": "none"}, "notes_on_the_results": {"notes": ["Those differ slightly, which adds to the error of any difference between the runs, and can by itself fail a check.", "VASP then ran DD-RSH-CAM on one of the defect's structures and on the perfect cell, with the atoms held. Those are the states that were stable in r²SCAN or might become so, and the hybrid hasn't tested any other charge. The valence-band top is the perfect cell's highest level, moved by r²SCAN's step from its k-point to the true top, and the gap of 0.9 eV is DD-RSH-CAM's by our DFT code. These values leave out spin–orbit coupling, which widens the ground state's gap by 0.02 eV. DD-RSH-CAM's share of exact exchange falls from 100% at short range to 8% at long range, which is the inverse of the crystal's electronic permittivity, and is half way between at 0.4 Å. Where a band edge is made of d levels whose shell isn't full, DD-RSH-CAM's gap can be far too wide: by 1 to 3 eV in the monoxides from MnO to NiO (Liu et al., 2020, J. Phys.: Condens. Matter 32, 015502). In our tests it is 0.7 eV too wide in TiO₂, whose shell is empty, and in LiCoO₂, whose cobalt has no moment, it is 6.5 eV where HSE06 gives 4.2.", "The defect is neutral at every Fermi level, with no level found in the gap. No positive state was found to be stable in the gap. No negative state was found to be stable in the gap.", "Counting from the valence-band top, the study from r²SCAN's energies, in HSE06's gap of 0.9 eV, has no level in the gap.", "At a charge of 0, it has 1 Se at 2.39 Å and 3 Ag at 2.53 to 2.71 Å, and one Se atom has moved 1.0 Å away from it.", "No run was made at a positive charge, since the search stops where PBEsol shows no level of the defect's own for more holes, so such a state isn't ruled out.", "The remaining notes are on the crystal's structure and ground state.", "The ground state's band edges weren't searched for again with spin–orbit coupling, so its gap with that may be too wide."], "on_the_method": {"known_error": "This sort of defect wasn't checked systematically, but donors' levels deeper than 0.1 eV were 0.4 eV from measured ones on average, and anion vacancies' 0.2 eV."}}, "run_times": {"this_property": ["Our DFT code, r²SCAN DFPT permittivity and Born charges with their ground state (24 atoms, 5×5×5 k-mesh, further k-points of its own for the field's response): 2.5 min on 16 vCPUs (AMD EPYC).", "Our DFT code, RPA@r²SCAN dielectric matrix at one q-point with its ground state (24 atoms, 1 k-point, 2,109 empty bands, 100 eV screening cutoff): 63 s on 16 vCPUs (AMD EPYC).", "Our DFT code, DD-RSH-CAM single point, 2 runs (24 atoms, 3×3×3 k-mesh): 92 s to 2.5 min each on 16 vCPUs (AMD EPYC).", "Our DFT code, HSE06 single point, 2 runs (24 atoms, 3×3×3 k-mesh): 1.7 min each on 16 vCPUs (AMD EPYC).", "Our DFT code, r²SCAN single point with band energies (24 atoms, 32 k-points, bands at 4 k-points): 22 s on 4 vCPUs (AMD EPYC).", "Our DFT code, r²SCAN DFPT permittivity and Born charges with their ground state (24 atoms, 3×3×3 k-mesh): 12 min on 16 vCPUs (AMD EPYC).", "Our DFT code, r²SCAN DFPT Γ-point phonons with their ground state (24 atoms, 3×3×3 k-mesh): 35 min on 16 vCPUs (AMD EPYC).", "pydefect, finite-size charge corrections, 3 runs: 2 s each on 4 vCPUs (AMD EPYC), summing to 6 s.", "Its runs, timed or not, include those on the perfect crystal, and the semilocal search for the defect's structures."]}}